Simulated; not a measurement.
{"formula": "K2CuNbSe4", "space_group": "Fddd", "property": "Bader charges", "method": {"name": "r²SCAN+rVV10, with Bader's analysis of the density", "program": "our DFT code", "known_error": "In our tests on over 100 crystals, our DFT code's and VASP's mean charges of an element differed by 0.01 e in the median, and by about 0.3 e at most, in perchlorates, where our DFT code's match a calculation with all the electrons."}, "notes": ["A Bader charge is not an oxidation state: in a salt it's usually smaller, and in an alloy it also counts how the atoms share the space.", "Our own script averages the atoms' charges, and gives any maximum of the density on a bond between two like atoms of a non-metal or metalloid to those atoms.", "The remaining notes are on the crystal's structure and ground state.", "r²SCAN+rVV10 puts Cu's and Ag's filled d levels too high, so such a compound's gap is typically 0.6 to 1.1 eV too narrow, and can close."], "values": {"mean_charges_e": {"K": 0.83, "Cu": 0.34, "Nb": 1.62, "Se": -0.91}, "mean_basin_volumes_Å3": {"K": 22.6, "Cu": 15.0, "Nb": 15.3, "Se": 38.0}}, "structure": {"origin_choice": 2, "cell": {"a": 5.709, "b": 13.387, "c": 23.793}, "sites": [["K", "16g", 0.125, 0.125, 0.4451], ["Cu", "8a", 0.125, 0.125, 0.125], ["Nb", "8b", 0.125, 0.125, 0.625], ["Se", "32h", 0.1213, 0.2707, 0.9327]], "relaxed_in": "r²SCAN+rVV10", "starting_structure": "a calculated one from the Materials Project"}, "ground_state": {"method": "r²SCAN+rVV10", "program": "our DFT code", "energy_above_hull_meV_per_atom": 0, "magnetic_order": "none"}, "run_times": {"this_property": ["Our DFT code, r²SCAN+rVV10 single point with Bader charges (16 atoms, 120 k-points): 27 s on 16 vCPUs (AMD EPYC)."]}}